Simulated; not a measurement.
{"formula": "Ag3AsS4", "space_group": "I-42m", "property": "Bader charges", "method": {"name": "r²SCAN, with Bader's analysis of the density", "program": "our DFT code", "known_error": "In our tests on over 100 crystals, our DFT code's and VASP's mean charges of an element differed by 0.01 e in the median, and by about 0.3 e at most, in perchlorates, where our DFT code's match a calculation with all the electrons."}, "notes": ["A Bader charge is not an oxidation state: in a salt it's usually smaller, and in an alloy it also counts how the atoms share the space.", "Our own script averages the atoms' charges, and gives any maximum of the density on a bond between two like atoms of a non-metal or metalloid to those atoms.", "The remaining notes are on the crystal's structure and ground state.", "r²SCAN puts Cu's and Ag's filled d levels too high, so such a compound's gap is typically 0.6 to 1.1 eV too narrow, and can close."], "values": {"mean_charges_e": {"Ag": 0.46, "As": 1.15, "S": -0.64}, "mean_basin_volumes_Å3": {"Ag": 22.2, "As": 15.0, "S": 25.1}}, "structure": {"cell": {"a": 5.726, "c": 11.098}, "sites": [["Ag", "2a", 0, 0, 0], ["Ag", "4d", 0, 0.5, 0.25], ["As", "2b", 0, 0, 0.5], ["S", "8i", 0.222, 0.222, 0.3851]], "relaxed_in": "r²SCAN", "starting_structure": "a calculated one from the Open Quantum Materials Database"}, "ground_state": {"method": "r²SCAN", "program": "our DFT code", "energy_above_hull_meV_per_atom": 10, "magnetic_order": "none"}, "notes_on_the_results": {"notes": ["The remaining notes are on the crystal's structure and ground state.", "The crystal lies 10 meV per atom above another structure of this formula, a measured one (COD 1509825) in space group Pmn2_1."]}, "run_times": {"this_property": ["Our DFT code, r²SCAN single point with Bader charges (8 atoms, 200 k-points): 10 s on 4 vCPUs (AMD EPYC)."]}}